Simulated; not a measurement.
{"formula": "Ga2TeSe2", "space_group": "I4_1md", "property": "point defect", "of": {"defect": "interstitial Te"}, "method": {"name": "r²SCAN+rVV10 supercell at one k-point, searched from several starting structures in PBEsol, corrected for its size, and set against HSE06's band edges", "program": "VASP 6.6.1, with our DFT code for the band edges and the permittivity, and pydefect 0.10.1 for the correction", "known_error": "This sort of defect wasn't checked systematically, but donors' levels deeper than 0.1 eV were 0.4 eV from measured ones on average, and anion vacancies' 0.6 eV; formation energies were 0.5 eV off for Schottky and Frenkel pairs, nearly all in halides, and a like calculation of neutral oxygen vacancies was 0.8 eV off."}, "notes": ["Charges from +4 to −2 were calculated, in a supercell of 50 atoms whose images lie 10.7 Å apart. There, at one mean-value k-point, away from Γ, VASP relaxed 32 defect structures with PBEsol, and then, with r²SCAN+rVV10, the best at each charge that the defect held. A relaxation stops, often at its first step in the second functional, once it is predicted to gain under 4 meV more in the first or 8 meV in the second, and that gain is counted. One that runs out of steps may have up to 50 meV left. The size correction (after Kumagai and Oba) uses a static permittivity of 7.8 to 9.5 by axis.", "The remaining notes are on the crystal's structure and ground state.", "The gap in r²SCAN+rVV10 is typically 20 to 30% too narrow, by our tests.", "With spin–orbit coupling a gap in r²SCAN+rVV10 is usually too narrow, so it needn't be nearer the real one than the gap without."], "caution": "Some of these results are doubtful; see the notes after them.", "values": {"host_band_gap_eV": 2.52, "stable_charges": [2, 0, -2], "further_charges_may_be_stable": true, "transition_levels": [{"charges": "+2/0", "above_valence_band_eV": 0.3, "below_conduction_band_eV": 2.23}, {"charges": "0/-2", "above_valence_band_eV": 2.28, "below_conduction_band_eV": 0.24}], "formation_energy_with_fermi_level_at_valence_band_top_eV": {"+3": 0.95, "+2": 0.54, "+1": 1.07, "0": 1.14, "-1": 3.45, "-2": 5.7}, "formation_energy_with_fermi_level_in_mid_gap_eV": 1.14, "growth_for_these_energies": {"favours_the_defect": "most", "chemical_potentials_from_elements_at_0_K_eV": {"Te": 0.0}, "in_equilibrium_with": ["elemental Te"]}, "opposite_growth": {"chemical_potentials_from_elements_at_0_K_eV": {"Te": -0.29}, "in_equilibrium_with": ["solid GaSe from the Materials Project"], "adds_to_formation_energy_eV": 0.29}, "capture_of_a_carrier": {"charge_before": 2, "captures": "electron", "zero_phonon_line_eV": 2.0, "relaxation_energy_eV": 0.75, "mean_phonon_energy_meV": 12, "huang_rhys_factor": 61.3, "classical_barrier_to_nonradiative_capture_eV": 0.52, "emission_peak_if_radiative_eV": 1.25, "emission_width_at_300_K_eV": 0.47}}, "structure": {"cell": {"a": 7.279, "c": 10.672}, "sites": [["Ga", "8b", 0, 0.2252, 0], ["Te", "4a", 0, 0, 0.5994], ["Se", "8b", 0, 0.2497, 0.2256]], "relaxed_in": "r²SCAN+rVV10", "starting_structure": "a calculated one from the Materials Project"}, "ground_state": {"method": "r²SCAN+rVV10", "program": "our DFT code", "energy_above_hull_meV_per_atom": 0, "magnetic_order": "none"}, "notes_on_the_results": {"notes": ["Aligned by the mean electrostatic potential, HSE06's valence-band top lies 0.24 eV below r²SCAN+rVV10's, and its conduction-band bottom 0.27 eV above r²SCAN+rVV10's, whose gap is 2.01 eV with the supercell's settings. These values leave out spin–orbit coupling, which narrows the ground state's gap by 0.17 eV. Unless it is said below, a deep level stays put while those edges move, so its depth changes by that edge's shift.", "The level (+2/0) takes more than one electron at once (negative U), and there the charge +1 lies 0.23 eV higher. The level (0/−2) takes more than one electron at once, but there the charge −1 lies 0.03 eV higher, so near that a negative U isn't shown.", "At a charge of −2, it has 2 Ga at 2.61 to 2.69 Å and 1 Te at 3.14 Å, and one Te atom has moved 1.8 Å away from it. At a charge of 0, it has 1 Ga at 2.53 Å and 1 Te at 2.72 Å, and one Te atom has moved 1.3 Å away from it. At a charge of +2, it has 3 Te at 2.75 to 3.18 Å and 2 Se at 2.89 to 3.35 Å, and one Te atom has moved 1.2 Å away from it.", "At a charge of +2 the defect can capture an electron from the conduction-band bottom, which frees 2.00 eV. The atoms then move, by 9.6 amu^½ Å in mass-weighted distance, and give 0.75 eV to phonons, so the emission peaks at 1.25 eV. Of that relaxation, 0.06 eV is the correction for the cell's size, mostly for the ions' polarisation beyond it. The motion and its forces are only those within the cell. By the forces that set off that motion, the phonons' mean energy is 12 meV, and so the Huang–Rhys factor is 61. That makes the band 0.22 eV wide at half its height in the cold, and 0.47 eV at 300 K. The two states' parabolas cross 0.52 eV up, which is the classical barrier to capture without light. Any error in HSE06's gap passes into these energies. This capture is at the level (+2/+1), 0.53 eV above the valence-band top and 2.00 eV below the conduction-band bottom. That isn't among the levels above, since the state at a charge of +1 misses being stable by 0.23 eV where it comes nearest. In that state, with one unpaired electron and 55% of the atoms' spin on one Te, it has 1 Te at 2.70 Å and 1 Se at 2.93 Å, and one Te atom has moved 1.2 Å away from it. Stiff modes rule the phonons' mean energy, so the Huang–Rhys factor is a lower bound. In our tests in GaN, this method's emission peaks were 0.15 to 0.9 eV too low.", "That near the valence-band top, and at so high a charge, (+2/0) may not lie in the gap at all, given the error of the correction for the cell's size. That near the conduction-band bottom, and at so high a charge, (0/−2) may not lie in the gap at all, given the error of the correction for the cell's size. Not every starting structure settled in the search for a distortion that traps a hole at a charge of −2, so a lower state at a charge of −1 may have been missed.", "With the Fermi level at the valence-band top, the formation energy is 1.81 eV at a charge of +4. By these runs that charge is never stable, and in a larger cell the defect may not keep it.", "The size correction reaches 2.4 eV, so the energy at a charge of +3 is less sure. The level (0/−2) lies inside r²SCAN's own conduction band, and would leave the gap if it moved with that edge to HSE06's. Each charge's spin was chosen at a k-point that splits degenerate levels, and in PBEsol unless another came close there, so a higher one may be the true one. Only its likeliest places were calculated, so a lower one may have been missed. Only the nearest neighbours are listed, so longer bonds may be left out. HSE06 often makes so wide a gap too narrow, by a few tenths of an eV or, in the widest, by over 2 eV, so levels may lie further from one edge or both than is given, and one just inside the true gap may be missed. The edges' error also passes into the formation energies of charged states, and of those with a shallow or localised carrier."]}, "run_times": {"this_property": ["Our DFT code, r²SCAN single point, 2 runs (10 atoms): 11 s (75 k-points) and 16 s (5×5×5 k-mesh) on 4 vCPUs (Intel Xeon 6975P-C).", "Our DFT code, r²SCAN single point with band energies, 3 runs (10 atoms, 75 k-points): from 13 s (bands at 4 k-points) to 23 s (bands at 43 k-points) on 4 vCPUs, summing to 56 s.", "Our DFT code, HSE06 single point with band energies (10 atoms, 75 k-points, bands at 1 k-point): 83 s on 16 vCPUs (AMD EPYC).", "Our DFT code, r²SCAN DFPT Γ-point phonons, permittivity and Born charges with their ground state (10 atoms, 75 k-points, further k-points of its own for the field's response): 49 s on 16 vCPUs (AMD EPYC).", "pydefect, finite-size charge corrections, 32 runs: 2 to 4 s each on 4 vCPUs, summing to 86 s.", "Its runs, timed or not, include those on the perfect crystal, and any on an element, but not those behind its hull of competing phases."]}}